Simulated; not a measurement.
{"formula": "BiInS2", "space_group": "R-3m", "property": "orbital make-up of the electronic states", "method": {"name": "r²SCAN+rVV10, with Löwdin's projections of the states", "program": "our DFT code", "known_error": "In our tests on 61 crystals, our DFT code and VASP agreed within 0.05 eV on a centre and 1 point on a share nine times in ten, but another choice of orbitals often changes a share by 10 to 60% of itself, and typically moves a centre by 0.1 eV, or by 0.3 for an early metal's d and 0.7 for a metal's p."}, "notes": ["Our DFT code projects the states on free atoms' orbitals, made orthogonal by Löwdin's method, and our own script averages over energy, so counts and shares are approximate.", "A shell's centre is the mean energy of the middle 80% of its filled states, over all its element's atoms, and its marks are the means around their 10% and 90% points. Its count includes its share of the bonds, so a formally empty shell has one too.", "Energies are from the Fermi level, and states are counted down to −17 eV. A shell may have gaps between its marks, so its centre is a mean and needn't be a level. Weight in a distant band can pull a mark far out, and the centre too.", "Densities of states are of both spins, and are converged to about 5%, except beside narrow peaks and in dips. Those at the Fermi level are averaged over about 0.1 eV, so beside a steep edge they take in its tail.", "The rest of the states lies in shells that aren't named, such as most elements' outer s, or in no orbital, as between the atoms.", "These states are calculated without spin–orbit coupling, which would split Bi 6p and In 5p.", "The remaining notes are on the crystal's structure and ground state.", "The ground state's two gaps alone don't show whether spin–orbit coupling has inverted the bands."], "caution": "The crystal's structure or ground state is in some doubt; see the notes after the results.", "values": {"filled_shells": {"Bi 6s": {"electrons_per_atom": 2.0, "centre_eV": -11.03, "lower_mark_eV": -14.6, "upper_mark_eV": -4.3}, "Bi 6p": {"electrons_per_atom": 2.2, "centre_eV": null, "lower_mark_eV": null, "upper_mark_eV": -1.7}, "In 5s": {"electrons_per_atom": 1.8, "centre_eV": -3.6, "lower_mark_eV": -6.5, "upper_mark_eV": -0.7}, "In 5p": {"electrons_per_atom": 1.1, "centre_eV": null, "lower_mark_eV": null, "upper_mark_eV": -2.1}, "S 3p": {"electrons_per_atom": 4.6, "centre_eV": -3.7, "lower_mark_eV": -6.2, "upper_mark_eV": -1.7}}, "states_at_the_fermi_level_per_eV_per_atom": 0.011, "mean_states_per_eV_per_atom_in_ranges_from_the_fermi_level": {"−1.5 to 0 eV": 0.31, "−0.3 to 0 eV": 0.035, "0 to 0.3 eV": 0.018, "0 to 1.5 eV": 0.28}, "shares_at_the_fermi_level_percent": {"S 3p": 28, "Bi 6p": 23, "In 5s": 19, "In 5p": 13, "Bi 6s": 4, "the rest": 13}, "states_at_the_fermi_level_per_eV_per_atom_of_its_element": {"Bi 6s": 0.002, "Bi 6p": 0.01, "In 5s": 0.009, "In 5p": 0.006, "S 3p": 0.006}}, "structure": {"cell": {"a": 4.097, "c": 21.12}, "sites": [["Bi", "3a", 0, 0, 0], ["In", "3b", 0, 0, 0.5], ["S", "6c", 0, 0, 0.2576]], "relaxed_in": "r²SCAN+rVV10", "starting_structure": "a calculated one from the Alexandria database"}, "ground_state": {"method": "r²SCAN+rVV10", "program": "our DFT code", "energy_above_hull_meV_per_atom": 166, "magnetic_order": "none"}, "notes_on_the_results": {"notes": ["Part of Bi 6p lies far down, among the s bands, which pull its lower mark down to −12.1 eV, and can pull its centre too, which comes out at −5.04 eV, so neither is given as a value.", "Part of In 5p lies far down, among the s bands, which pull its lower mark down to −14.1 eV, and can pull its centre too, which comes out at −5.98 eV, so neither is given as a value.", "Within 1.5 eV of the Fermi level the density of states, per eV and atom and averaged over about 0.1 eV, is highest (0.70) at the upper end of that range. Within 1.5 eV of the Fermi level it is lowest (0.005) at +0.05 eV.", "The remaining notes are on the crystal's structure and ground state.", "Another structure of this formula, one from Alexandria in space group P2_1/m, lies 136 meV per atom below the crystal.", "The ground state's bands, in r²SCAN+rVV10, touch or overlap only slightly, and that functional can close a real gap."]}, "run_times": {"this_property": ["Our DFT code, r²SCAN+rVV10 single point with density of states (4 atoms, 9×9×9 k-mesh, 19×19×19 k-mesh for the density of states): 12 s on 16 vCPUs (AMD EPYC)."]}}